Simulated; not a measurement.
{"formula": "Sc10RuZn3", "space_group": "P6_3/mmc", "property": "magnetic moments under pressure", "method": {"name": "r²SCAN, from cells of slightly less and more volume with the shape and atoms relaxed, at 0 K", "program": "dft", "known_error": "In our tests of r²SCAN on three strongly magnetic metals, the net moment's fall with pressure was within 12% of the measured one in two of them, but three times too small in YFe₂, and in 29 crystals whose d ln m/d ln V was 1 or more, another meta-GGA found no magnetic order in half, and typically differed by a factor of two in the rest."}, "caution": "Some of these results are doubtful; see the notes after them.", "values": {"log_moment_slope_with_log_volume": 3.19, "hydrostatic_bulk_modulus_GPa": 70.4}, "structure": {"cell": {"a": 8.762, "c": 8.889}, "sites": [["Sc", "2a", 0, 0, 0], ["Sc", "6h", 0.5414, 0.0828, 0.25], ["Sc", "12k", 0.2072, 0.4144, 0.0579], ["Ru", "2c", "1/3", "2/3", 0.25], ["Zn", "6h", 0.8875, 0.775, 0.25]], "relaxed_in": "r²SCAN", "starting_structure": "a guess, made by putting other elements into another crystal's structure, and relaxing or resizing it with learned potentials"}, "ground_state": {"method": "r²SCAN", "program": "dft", "energy_above_hull_meV_per_atom": 3, "magnetic_order": "ferromagnetic", "kind_of_order_is_decided_in_this_method": false}, "notes_on_the_results": {"notes": ["With 2% less and more volume (steps of 0.02 in ln V), and the shape and atoms relaxed, in the same magnetic order, the pressure changes by +1.46 and −1.36 GPa, which is a bulk modulus of 70.4 GPa. Each 1% of volume changes a by 0.36% and c by 0.28%.", "The integral of the spin density's size, which is 0.13 μB per atom, changes by −7.60% when squeezed and by +5.17% when stretched, so d ln m/d ln V is 3.19. The net moment changes by −0.123 and +0.082 μB per formula unit.", "Its elastic constants didn't settle whether the structure is mechanically stable, and these results are for it with its symmetry kept.", "The remaining notes are on the crystal's structure and ground state.", "The magnetic order is undecided, since the lowest states are too close to rank with confidence. DFT often gives a metal weak moments that the real one lacks, so this one's may not be real."]}, "run_times": {"this_property": ["r²SCAN relaxation in a fixed cell, 7 runs (28 atoms, 6×6×6 k-mesh, spin-polarised): from 60 s to 5.5 min (both of those: 3 steps) on 16 vCPUs, summing to 19 min."]}}